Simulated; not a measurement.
{"formula": "WP2O7", "space_group": "P2_1", "property": "Bader charges", "method": {"name": "r²SCAN+U (U = 3 eV on W), with Bader's analysis of the density", "program": "our DFT code", "known_error": "In our tests on over 100 crystals, our DFT code's and VASP's mean charges of an element differed by 0.01 e in the median, and by about 0.3 e at most, in perchlorates, where our DFT code's match a calculation with all the electrons."}, "notes": ["Sites are numbered by element in the order of the structure's list, and are given only where an element's atoms differ by 0.05 e or more.", "A Bader charge is not an oxidation state: in a salt it's usually smaller, and in an alloy it also counts how the atoms share the space.", "Our own script averages the atoms' charges, and gives any maximum of the density on a bond between two like atoms of a non-metal or metalloid to those atoms.", "The values leave out spin–orbit coupling.", "The remaining notes are on the crystal's structure and ground state.", "The gap in r²SCAN+U may be too narrow, but a U on Mo or W can also open a gap in a crystal that is really a metal.", "The magnetic orders were compared without spin–orbit coupling, which is strong on W, and can change which is lowest.", "r²SCAN+U can choose the wrong magnetic order, or give one to a crystal that really has none."], "caution": "The crystal's structure or ground state is in some doubt; see the notes after the results.", "values": {"mean_charges_e": {"W": 2.68, "P": 3.9, "O": -1.5}, "charges_of_unlike_sites_e": {"O1": -1.49, "O2": -1.51, "O3": -1.47, "O4": -1.49, "O5": -1.59, "O6": -1.47, "O7": -1.46}, "mean_basin_volumes_Å3": {"W": 11.3, "P": 2.8, "O": 16.2}}, "structure": {"cell": {"a": 4.927, "b": 8.355, "c": 7.032, "beta": 106.75}, "sites": [["W", "2a", 0.219, 0, 0.2288], ["P", "2a", 0.2359, 0.7363, 0.6109], ["P", "2a", 0.3852, 0.3106, 0.0026], ["O", "2a", -0.0089, 0.6797, 0.6843], ["O", "2a", 0.1349, 0.838, 0.4294], ["O", "2a", 0.1475, 0.4328, 0.9628], ["O", "2a", 0.2869, 0.1399, 0.004], ["O", "2a", 0.4233, 0.8534, 0.7788], ["O", "2a", 0.4245, 0.5955, 0.5889], ["O", "2a", 0.4342, 0.8273, 0.14]], "relaxed_in": "r²SCAN+U (U = 3 eV on W)", "starting_structure": "a calculated one from the Alexandria database"}, "ground_state": {"method": "r²SCAN+U", "program": "our DFT code", "energy_above_hull_meV_per_atom": 0, "magnetic_order": "ferromagnetic", "kind_of_order_is_decided_in_this_method": false}, "notes_on_the_results": {"notes": ["The basins leave out 6% of the cell, where the density is under 0.001 electrons per bohr³.", "The remaining notes are on the crystal's structure and ground state.", "The magnetic order is undecided, since the lowest states are too close to rank with confidence.", "The gap depends on the order: in r²SCAN+U and on the same k-points, another state, with opposed spins and no net moment, has a gap that is 0.08 eV wider."]}, "run_times": {"this_property": ["Our DFT code, r²SCAN+U single point with Bader charges (20 atoms, 192 k-points, spin-polarised): 55 s on 16 vCPUs (AMD EPYC)."]}}